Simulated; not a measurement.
{"formula": "Sc3Au2Zn", "space_group": "P4/mmm", "property": "Bader charges", "method": {"name": "r²SCAN, with Bader's analysis of the density", "program": "our DFT code", "known_error": "In our tests on over 100 crystals, our DFT code's and VASP's mean charges of an element differed by 0.01 e in the median, and by about 0.3 e at most, in perchlorates, where our DFT code's match a calculation with all the electrons."}, "notes": ["Sites are numbered by element in the order of the structure's list, and are given only where an element's atoms differ by 0.05 e or more.", "A Bader charge is not an oxidation state: in a salt it's usually smaller, and in an alloy it also counts how the atoms share the space.", "Our own script averages the atoms' charges, and gives any maximum of the density on a bond between two like atoms of a non-metal or metalloid to those atoms.", "Electrons between the atoms, as in an electride, count as an atom's unless the density has a maximum there.", "The values leave out spin–orbit coupling."], "values": {"mean_charges_e": {"Sc": 1.59, "Au": -1.73, "Zn": -1.31}, "charges_of_unlike_sites_e": {"Sc1": 1.66, "Sc2": 1.55}, "mean_basin_volumes_Å3": {"Sc": 11.4, "Au": 28.1, "Zn": 23.8}}, "structure": {"cell": {"a": 3.377, "c": 10.03}, "sites": [["Sc", "1a", 0, 0, 0], ["Sc", "2g", 0, 0, 0.3365], ["Au", "2h", 0.5, 0.5, 0.1735], ["Zn", "1d", 0.5, 0.5, 0.5]], "relaxed_in": "r²SCAN", "starting_structure": "a calculated one from the Open Quantum Materials Database"}, "ground_state": {"method": "r²SCAN", "program": "our DFT code", "energy_above_hull_meV_per_atom": 9, "magnetic_order": "none"}, "run_times": {"this_property": ["Our DFT code, r²SCAN single point with Bader charges (6 atoms, 768 k-points): 15 s on 4 vCPUs (AMD EPYC)."]}}